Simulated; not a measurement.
{"formula": "YFePd6", "space_group": "P4/mmm", "property": "electric field gradients and quadrupole couplings", "method": {"name": "r²SCAN", "program": "our DFT code", "known_error": "In our tests on 74 crystals, none a known magnet or with a U, 83 quadrupole couplings lay typically 10% from the measured ones, but small ones can be far off, and in four salts with nearly degenerate d orbitals Fe's Mössbauer splittings were mostly 1.6 to 3 times too large."}, "notes": ["The gradients are for atoms at rest. Vzz is the tensor's principal value of largest size. A coupling is the size of eQVzz/h, for the isotope's tabulated quadrupole moment Q (Stone, IAEA, INDC(NDS)-0833, 2021). A site's number counts its element's sites in the structure's order.", "The gradients are those of the magnetic state, whose order, uneven filling of the orbitals or slight distortion can give a site a gradient or an asymmetry that the structure's symmetry forbids. Where it makes a site's atoms differ, the largest is given. An NQR line leaves out the hyperfine field of that order, which would split it.", "The remaining notes are on the crystal's structure and ground state.", "r²SCAN puts the magnetic metals Cr, Fe and Co too low in energy beside many of their compounds, so one that has been made can seem unstable, most of all where that element is among its competing phases.", "r²SCAN can give a metal moments that are too large, or that the real one lacks, and can choose the wrong order."], "caution": "Some of these results are doubtful; see the notes after them.", "structure": {"cell": {"a": 4.002, "c": 7.897}, "sites": [["Y", "1a", 0, 0, 0], ["Fe", "1b", 0, 0, 0.5], ["Pd", "1c", 0.5, 0.5, 0], ["Pd", "1d", 0.5, 0.5, 0.5], ["Pd", "4i", 0, 0.5, 0.2687]], "relaxed_in": "r²SCAN", "starting_structure": "a calculated one from the Alexandria database"}, "values": {"sites": {"Y": {"Vzz_1e21_V_per_m2": -0.07, "asymmetry": 0.0}, "Fe": {"Vzz_1e21_V_per_m2": -1.13, "asymmetry": 0.0}, "Pd1": {"Vzz_1e21_V_per_m2": -12.2, "asymmetry": 0.0, "Vzz_axis": "along c", "isotope": "105Pd", "quadrupole_coupling_size_MHz": 195, "highest_NQR_line_MHz": 58.4}, "Pd2": {"Vzz_1e21_V_per_m2": -3.34, "asymmetry": 0.0, "Vzz_axis": "along c", "isotope": "105Pd", "quadrupole_coupling_size_MHz": 53.4, "highest_NQR_line_MHz": 16.0}, "Pd3": {"Vzz_1e21_V_per_m2": -6.46, "asymmetry": 0.11, "Vzz_axis": "at right angles to c", "isotope": "105Pd", "quadrupole_coupling_size_MHz": 103, "highest_NQR_line_MHz": 30.9}}}, "ground_state": {"method": "r²SCAN", "program": "our DFT code", "energy_above_hull_meV_per_atom": 31, "magnetic_order": "ferromagnetic"}, "notes_on_the_results": {"notes": ["By Löwdin's projections, Pd1's d orbitals hold 9.36 electrons, and dxy + dx²−y² − (dxz + dyz)/2 − dz² is −0.02, with z along the axis of Vzz; Pd2's d orbitals hold 9.36 electrons, and dxy + dx²−y² − (dxz + dyz)/2 − dz² is +0.01, with z along the axis of Vzz; Pd3's d orbitals hold 9.37 electrons, and dxy + dx²−y² − (dxz + dyz)/2 − dz² is 0.00, with z along the axis of Vzz. These counts move charge from anions to cations, so they compare only between sites with like neighbours, and to about 0.03 electron. A positive imbalance makes Vzz more positive, but uneven p orbitals, which aren't counted, often outweigh it.", "The gradient at Pd1, Pd2 and Pd3 is what is left of large parts that cancel. In our repeats of gradients over 0.3 × 10²¹ V/m² that passed our other checks, our DFT code's and VASP's sizes differed by over a quarter at 3 of 36 sites of Pd and 12 of 55 of Pt.", "At Y and Fe, a coarser mesh of k-points may change the gradient by up to a quarter, or by 0.04 × 10²¹ V/m² where it is small."]}, "run_times": {"this_property": ["Our DFT code, r²SCAN single point with electric field gradients, 2 runs (8 atoms, spin-polarised): 40 s (1,440 k-points) and 69 s (3,150 k-points) on 16 vCPUs (AMD EPYC).", "Our DFT code, r²SCAN single point (8 atoms, 784 k-points, spin-polarised): 92 s on 4 vCPUs (AMD EPYC).", "Together these used 35 vCPU-minutes."]}}